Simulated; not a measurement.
{"material": "amorphous Si₄₉B₃₇Al₁₄ oxynitride with 48% N", "nominal_atomic_percent": {"Al": 5.82, "B": 15.37, "N": 28.06, "O": 30.4, "Si": 20.36}, "how_its_cells_were_made": "The learned potential PET-MAD-S 1.6 cooled 6 melts of about 101 atoms (starting temperature 3800 to 4200 K) at 110 K/ps, with its pressure corrected to DFT's, to 45% of their starting temperature, and then to 300 K in a few ps. VASP, in r²SCAN+rVV10 without spin, then relaxed each glass's atoms and volume at 0 K. Springs kept the hot anions from pairing. So fast a quench leaves more disorder than a real glass has, and the composition may really crystallise or unmix.", "cell": "Number 2 of 6. One cell's values scatter about the glass's.", "atoms_in_the_cell": {"Al": 6, "B": 15, "N": 29, "O": 30, "Si": 21}, "structure": {"method": "A learned potential's quench, last relaxed in r²SCAN+rVV10 by our DFT code.", "cubic_cell_side_angstrom": 10.539, "positions_angstrom": {"Al": [[6.81, 8.25, 4.74], [2.02, 8.76, 6.89], [3.55, 7.16, 5.4], [1.61, 7.21, 3.72], [7.88, 3.33, 4.46], [8.76, 9.6, 8.6]], "B": [[7.17, 9.72, 6.89], [1.89, 2.21, 9.35], [6.65, 3.71, 6.39], [8.44, 0.55, 3.05], [6.74, 7.49, 7.58], [4.47, 4.99, 6.93], [4.86, 9.59, 6.65], [3.32, 7.99, 9.3], [1.67, 2.18, 1.3], [5.14, 6.06, 9.13], [10.47, 3.44, 10.41], [10.47, 9.72, 3.35], [5.6, 3.65, 8.63], [3.46, 8.3, 2.49], [10.43, 7.84, 1.52]], "N": [[4.97, 5.86, 1.5], [1.06, 4.27, 5.89], [2.37, 5.01, 0.41], [9.53, 5.6, 7.11], [3.1, 1.42, 9.1], [5.57, 4.09, 7.23], [0.29, 8.36, 2.91], [9.59, 6.33, 4.77], [6.11, 9.46, 5.94], [8.27, 0.02, 7.06], [5.85, 6.79, 8.25], [3.31, 7.77, 3.76], [10.18, 4.41, 0.95], [1.04, 2.44, 10.53], [4.03, 9.54, 2.02], [4.59, 0.13, 7.6], [7.31, 2.54, 6.09], [1.9, 0.04, 6.6], [1.56, 7.15, 5.74], [5.66, 0.21, 10.49], [0.85, 6.03, 8.94], [3.72, 6.58, 9.58], [6.41, 8.51, 1.03], [3.17, 4.78, 7.76], [2.12, 8.35, 8.66], [9.34, 6.97, 1.82], [7.37, 0.71, 2.07], [5.5, 4.71, 9.62], [7.31, 5.5, 1.32]], "O": [[9.9, 2.03, 6.28], [2.9, 7.56, 1.41], [0.41, 10.06, 4.56], [1.2, 1.99, 4.55], [9.61, 10.46, 2.6], [5.72, 2.33, 8.93], [4.13, 8.91, 9.82], [7.31, 7.18, 6.24], [6.73, 3.1, 3.29], [8.38, 8.58, 4.06], [7.24, 8.75, 8.0], [7.29, 4.79, 5.46], [1.29, 5.72, 2.87], [9.8, 3.69, 9.22], [8.35, 0.99, 4.36], [4.41, 5.75, 5.83], [8.43, 10.11, 10.22], [3.14, 2.36, 6.46], [9.56, 3.57, 4.17], [2.34, 1.02, 1.57], [10.06, 8.48, 8.41], [1.41, 2.92, 8.25], [4.73, 1.53, 2.67], [8.87, 6.06, 9.77], [2.93, 0.22, 4.08], [3.84, 8.61, 6.44], [1.65, 3.17, 2.23], [6.32, 7.17, 3.47], [5.97, 3.02, 0.95], [0.47, 8.07, 0.34]], "Si": [[3.5, 6.2, 0.81], [7.18, 10.18, 0.67], [4.94, 9.33, 0.59], [9.85, 5.26, 8.74], [0.12, 3.0, 5.18], [6.2, 2.03, 2.24], [1.63, 0.51, 5.0], [9.35, 7.43, 3.49], [2.22, 3.6, 7.0], [8.37, 5.94, 5.93], [8.45, 1.33, 6.03], [0.36, 5.88, 5.96], [1.21, 4.64, 1.69], [3.51, 0.5, 2.61], [6.34, 6.91, 1.87], [2.43, 5.4, 9.2], [5.95, 4.61, 0.73], [0.67, 7.76, 9.27], [3.1, 0.97, 7.39], [8.92, 5.64, 0.83], [4.85, 0.98, 9.15]]}}, "density": {"method": "The volume that VASP's r²SCAN+rVV10 gave after the learned potential's quench.", "known_error": "It was 4% from the measured density (root mean square) in 45 oxide glasses and dense films.", "g_per_cm3": 2.55}, "thermal_conductivity": {"method": "Calculated by the harmonic theory of Allen and Feldman, in r²SCAN+rVV10 without spin, by our plane-wave PAW DFT code. That relaxed the cell's atoms again at its volume, to 0.003 eV/Å, and found its force constants by perturbation theory, at 500 eV and Γ. They were interpolated to 4×4×4 wavevectors, with the long-ranged forces of the Born charges. A mode's diffusivity sums its couplings to the others by the heat flux, and we gave that sum's delta function a Gaussian's standard deviation of 1.9 meV, which is four spacings of the lower half of the modes. The modes have Bose–Einstein statistics, and the structure is frozen at every temperature. Anharmonicity, the long free paths of sound waves, any electrons' heat and a film's interfaces are left out.", "known_error": "It usually reads low, and it failed its check on films. For about 55 bulk oxide glasses at room temperature, it gave a median 0.8 of the measured value, and 0.65 to 1.1 for eight in ten. About a quarter of those were measured as diffusivities, which we multiplied by our own heat capacities. For 19 oxide and nitride films the median was 0.8 too, but that range was 0.5 to 1.6, and it predicted the changes between one laboratory's films no better than assuming none. In–Zn and In–Ga–Zn oxides read 0.45 to 0.75, and no oxide of Hf or Zr could be checked. Other temperatures are nearly unchecked, and the cold values can be much lower still, as Si₃N₄'s was at 100 K.", "at_300_k_w_per_m_k": 1.02, "along_x_y_and_z_at_300_k_w_per_m_k": [0.987, 1.0, 1.08], "by_temperature_w_per_m_k": {"100 K": 0.407, "150 K": 0.629, "200 K": 0.797, "250 K": 0.925, "300 K": 1.02, "400 K": 1.16, "500 K": 1.24, "600 K": 1.3}}, "dielectric_response": {"method": "Perturbation theory in r²SCAN+rVV10 by our DFT code, on a shifted 2×2×2 mesh, with the ions' part from the harmonic modes at Γ. One soft mode can dominate that part in a cell.", "known_error": "These weren't themselves checked against measurements. In 356 oxide cells both constants were a median 2% above those of a method in VASP, whose static constant erred by about 25% against measured oxides. That one was 1.6 to 1.8 times too high for five of nine films with much La or Zr, and only 0.4 to 0.6 of the four highest measured constants, those of Nb₂O₅, SrTa₂O₆, LaLuO₃ and a bismuth borate.", "electronic_dielectric_constant": 3.05, "static_dielectric_constant": 6.01, "mean_born_charges_e": {"Al": 2.75, "B": 2.16, "N": -2.13, "O": -1.82, "Si": 3.22}}, "run_times": ["r²SCAN+rVV10 relaxation, perturbation theory with a field and Allen–Feldman sums in our DFT code (101 atoms): 383 s on 16 vCPUs (AMD EPYC)."]}